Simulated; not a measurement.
{"formula": "NiPd2Se4", "space_group": "C2/m", "property": "band gap", "method": {"name": "HSE06, without phonons or spin–orbit coupling", "program": "dft", "known_error": "In our tests HSE06 closed several narrow gaps, of up to 0.3 eV, and an optical one of 0.75 eV. A zero can also be false where the real crystal has a lower symmetry."}, "notes": ["The calculation keeps the crystal's symmetry, so it could miss a gap that needs orbitals or charges to order, or atoms to pair."], "caution": "The crystal's structure or ground state is in some doubt; see the notes after the results.", "structure": {"cell": {"a": 12.374, "b": 3.776, "c": 6.389, "beta": 120.41}, "sites": [["Ni", "2a", 0, 0, 0], ["Pd", "4i", 0.2637, 0, 0.2831], ["Se", "4i", 0.1073, 0, 0.4392], ["Se", "4i", 0.3713, 0, 0.0237]], "relaxed_in": "r²SCAN", "starting_structure": "a calculated one from the Alexandria database"}, "values": {"band_gap_eV": 0.0}, "ground_state": {"method": "r²SCAN", "program": "dft", "energy_above_hull_meV_per_atom": 69, "band_gap_eV": 0.0, "magnetic_order": "none", "kind_of_order_is_decided_in_this_method": false}, "notes_on_the_results": {"notes": ["The remaining notes are on the crystal's structure and ground state.", "Another structure of this formula, one from Alexandria in space group Imma, lies 42 meV per atom below the crystal.", "The magnetic order is undecided, since the lowest states are too close to rank with confidence."]}, "run_times": {"this_property": ["HSE06 single point with band energies (7 atoms, 135 k-points, bands at 11 k-points): 28 s on 16 vCPUs (AMD EPYC).", "HSE06 single point (7 atoms, 135 k-points): 18 s on 16 vCPUs (AMD EPYC).", "Together these used 12 vCPU-minutes."]}}